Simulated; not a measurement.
{"material": "amorphous Al₉₀La₁₀ oxide", "family": "amorphous high-κ oxides", "design": {"base": "Al", "second": "La", "second_percent": 10, "third": null, "third_percent": 0, "fourth": null, "fourth_percent": 0, "nitrogen": 0}, "nominal_atomic_percent": {"Al": 36.0, "La": 4.0, "O": 60.0}, "method": "One cell of this glass, which learned potentials quenched from the melt and DFT then relaxed. One cell's values scatter about the glass's. Springs kept the hot anions from pairing. So fast a quench leaves more disorder than a real glass has, and the composition may really crystallise or unmix. VASP then calculated the cells in r²SCAN+rVV10 at one k-point, without spin. A cell counts as relaxed if no force is over 0.15 eV/Å. A learned potential proposes how the ions follow a strain or a field, and directions in which it slides are pinned. That can leave one cell's modulus a fifth too high. The moduli are Voigt's averages, an upper bound. Neighbours are counted within 1.32 times the cation's usual distance to its three nearest anions, and their means are over the cations. The mean bond length averages each kind of bond's median. The formation energy is from the elements' crystals and molecules, whose runs had their own cutoff and k-meshes, with no correction. ε∞ and the Born charges are plain r²SCAN's. The spectrum is VASP's r²SCAN+U, with a U of 3 eV on La's 4f shell, in Dudarev's form. It is of independent electrons on a 2×2×2 mesh, with the empty bands raised by HSE06's shift from r²SCAN+U's levels. Tauc's line is fitted where α is 30,000 to 200,000 per cm, and no gap is given where it ends well below the cells' lowest transitions. The index is at 633 nm, from ε∞ in a finite field, with that spectrum's dispersion.", "check_against_measurements": {"summary": "Against measurements on dense films and bulk glasses of oxides and oxynitrides, this method's mean error, and its root-mean-square error in a change, were: density 1% low and 5% (45 cases); Young's modulus 18% low and 21% (29 cases); index 1% high and 3% (34 cases); dielectric constant κ 3% low and 37% (76 cases); Tauc gap 13% low and 23% (31 cases, and 1 with no value). Over amorphous materials of all sorts, they were 1% high and 2% for 50 bond lengths, and 1% high and 13% for 53 coordination numbers. No formation energy or thermal conductivity was compared. Those cases had no U on La, so the Tauc gap and the index with it haven't been compared with measurements.", "properties": {"density": {"bar": "met", "least_change_taken_as_resolved": "12%"}, "Young's modulus": {"bar": "missed, with an error in a change of 21% (23% among films), against a bar of 11% and 64% for predicting no change", "least_change_taken_as_resolved": "26%"}, "refractive index": {"bar": "missed, with an error in a change of 4.1% among films, against a bar of 3.5% and 19% for predicting no change", "least_change_taken_as_resolved": "7%"}, "dielectric constant κ": {"bar": "missed, with an error in a change of 37% (45% among films), against a bar of 15% and 90% for predicting no change", "least_change_taken_as_resolved": "57%"}, "Tauc gap": {"bar": "missed, with an error in a change of 23%, against a bar of 9% and 39% for predicting no change", "least_change_taken_as_resolved": "26%"}, "mean bond length": {"bar": "missed, with an error in a change of 2.7% among films, against a bar of 2% and 22% for predicting no change", "least_change_taken_as_resolved": "4%"}, "mean coordination number": {"bar": "missed, with an error in a change of 13% (15% among films), against a bar of 10% and 69% for predicting no change", "least_change_taken_as_resolved": "17%"}}}, "atoms_in_the_cell": {"Al": 36, "La": 4, "O": 60}, "density_g_per_cm3": 3.563, "youngs_modulus_gpa": 129.465, "mean_coordination": 4.625, "mean_bond_length_angstrom": 1.907, "formation_energy_ev_per_atom": -3.31, "static_dielectric_constant": 9.697, "refractive_index": 1.713, "tauc_gap_ev": 5.917, "bulk_modulus_gpa": 107.338, "shear_modulus_gpa": 49.834, "electronic_dielectric_constant": 2.889, "hse06_gap_between_levels_at_gamma_ev": 5.458, "failures": [], "structure_from_the_learned_potential": {"cubic_cell_side_angstrom": 10.501, "positions_angstrom": {"Al": [[10.194, 2.441, 4.988], [2.528, 3.705, 5.3], [9.956, 9.967, 4.897], [8.641, 1.223, 2.735], [3.828, 2.932, 7.967], [2.808, 0.558, 8.832], [1.322, 2.809, 9.566], [2.794, 9.12, 4.84], [4.2, 7.234, 9.821], [5.563, 4.571, 9.785], [4.352, 9.146, 1.809], [2.173, 8.508, 8.036], [7.014, 2.267, 5.222], [0.553, 6.348, 2.842], [9.559, 8.891, 2.139], [10.379, 5.036, 6.928], [5.742, 7.473, 5.863], [7.591, 6.046, 8.229], [10.175, 3.59, 1.645], [7.447, 2.587, 0.367], [10.131, 6.919, 9.38], [8.352, 8.737, 7.214], [5.518, 9.328, 8.374], [8.87, 2.981, 7.842], [3.435, 6.207, 4.248], [1.599, 0.773, 6.468], [6.785, 9.987, 0.779], [1.631, 8.12, 0.685], [4.912, 0.086, 5.684], [5.383, 4.675, 6.339], [8.081, 5.562, 0.77], [2.218, 5.411, 8.104], [0.536, 7.652, 5.303], [4.581, 1.754, 0.496], [7.126, 0.875, 8.129], [6.072, 7.126, 2.771]], "La": [[8.217, 5.487, 4.436], [3.022, 4.644, 1.528], [1.892, 0.884, 2.482], [10.049, 0.096, 9.686]], "O": [[5.765, 3.149, 0.367], [1.422, 2.497, 4.602], [3.265, 9.534, 3.099], [1.348, 10.166, 7.889], [5.661, 7.761, 9.158], [7.076, 5.425, 9.819], [4.161, 1.705, 9.292], [4.967, 0.159, 1.079], [10.066, 6.216, 5.697], [10.153, 1.863, 2.09], [2.656, 3.952, 9.007], [8.744, 7.426, 8.356], [8.766, 4.761, 7.945], [9.762, 7.482, 3.172], [0.541, 5.764, 8.445], [6.715, 7.273, 4.39], [9.504, 8.655, 5.899], [1.51, 6.545, 1.399], [2.391, 1.869, 7.595], [3.387, 8.317, 0.534], [4.439, 5.647, 0.025], [7.185, 5.914, 2.193], [3.645, 9.486, 8.557], [6.631, 8.637, 6.936], [8.593, 10.294, 7.939], [5.243, 4.103, 8.143], [9.467, 6.483, 0.395], [3.404, 2.342, 1.633], [8.558, 2.274, 4.163], [4.435, 6.133, 5.701], [7.86, 2.146, 9.253], [3.059, 4.545, 3.868], [4.356, 6.758, 2.861], [2.995, 6.906, 8.551], [4.012, 3.38, 6.217], [1.961, 8.091, 6.331], [8.511, 9.402, 0.828], [1.013, 9.363, 4.42], [10.339, 4.732, 2.965], [6.514, 3.944, 5.154], [10.421, 0.879, 5.791], [3.045, 0.288, 5.54], [6.528, 10.312, 9.534], [10.351, 2.433, 8.707], [5.538, 0.387, 7.322], [1.725, 4.751, 6.52], [8.531, 3.817, 1.006], [4.543, 8.812, 5.394], [1.002, 3.684, 0.564], [9.786, 3.533, 6.216], [6.61, 6.033, 6.79], [7.442, 1.196, 1.458], [5.979, 1.004, 4.681], [7.662, 2.057, 6.848], [0.652, 9.378, 1.438], [1.754, 6.861, 4.118], [1.728, 1.108, 10.178], [9.088, 10.158, 3.385], [0.887, 8.215, 9.519], [6.048, 8.602, 1.799]]}}, "structure_relaxed_by_dft": {"cubic_cell_side_angstrom": 10.504, "positions_angstrom": {"Al": [[10.193, 2.438, 4.987], [2.528, 3.695, 5.298], [9.947, 9.965, 4.898], [8.633, 1.218, 2.737], [3.831, 2.924, 7.962], [2.808, 0.558, 8.835], [1.325, 2.818, 9.588], [2.787, 9.112, 4.844], [4.204, 7.245, 9.824], [5.573, 4.575, 9.781], [4.347, 9.149, 1.805], [2.175, 8.507, 8.046], [7.009, 2.27, 5.221], [0.558, 6.343, 2.86], [9.554, 8.89, 2.137], [10.389, 5.032, 6.922], [5.742, 7.478, 5.868], [7.609, 6.045, 8.227], [10.179, 3.59, 1.654], [7.451, 2.594, 0.371], [10.141, 6.922, 9.375], [8.351, 8.748, 7.224], [5.517, 9.339, 8.375], [8.879, 2.981, 7.849], [3.434, 6.206, 4.257], [1.595, 0.763, 6.469], [6.778, 9.986, 0.771], [1.629, 8.117, 0.695], [4.903, 0.088, 5.679], [5.387, 4.674, 6.344], [8.086, 5.571, 0.761], [2.228, 5.413, 8.091], [0.537, 7.656, 5.313], [4.586, 1.757, 0.499], [7.123, 0.887, 8.132], [6.07, 7.125, 2.766]], "La": [[8.212, 5.5, 4.435], [3.063, 4.649, 1.537], [1.906, 0.891, 2.511], [10.053, 0.097, 9.695]], "O": [[5.766, 3.153, 0.361], [1.418, 2.493, 4.593], [3.253, 9.523, 3.096], [1.346, 10.167, 7.896], [5.668, 7.781, 9.175], [7.085, 5.427, 9.813], [4.158, 1.71, 9.298], [4.965, 0.158, 1.078], [10.073, 6.213, 5.688], [10.149, 1.857, 2.09], [2.652, 3.95, 8.999], [8.759, 7.43, 8.351], [8.783, 4.765, 7.944], [9.771, 7.483, 3.17], [0.552, 5.78, 8.43], [6.708, 7.279, 4.388], [9.501, 8.654, 5.906], [1.521, 6.542, 1.418], [2.401, 1.857, 7.587], [3.382, 8.323, 0.53], [4.449, 5.655, 0.015], [7.177, 5.909, 2.183], [3.646, 9.492, 8.554], [6.63, 8.639, 6.942], [8.594, 10.31, 7.94], [5.244, 4.103, 8.14], [9.473, 6.494, 0.386], [3.407, 2.343, 1.637], [8.555, 2.27, 4.169], [4.438, 6.131, 5.707], [7.865, 2.155, 9.257], [3.045, 4.549, 3.869], [4.36, 6.741, 2.866], [3.002, 6.907, 8.554], [4.016, 3.381, 6.212], [1.959, 8.094, 6.342], [8.506, 9.409, 0.829], [1.003, 9.358, 4.433], [10.33, 4.732, 2.978], [6.516, 3.95, 5.152], [10.424, 0.875, 5.787], [3.038, 0.283, 5.529], [6.525, 10.327, 9.532], [10.359, 2.438, 8.723], [5.54, 0.39, 7.315], [1.726, 4.744, 6.514], [8.542, 3.826, 0.999], [4.536, 8.812, 5.404], [1.02, 3.689, 0.588], [9.801, 3.521, 6.227], [6.619, 6.034, 6.791], [7.437, 1.199, 1.457], [5.97, 1.008, 4.676], [7.657, 2.07, 6.85], [0.646, 9.379, 1.439], [1.76, 6.87, 4.131], [1.731, 1.11, 10.184], [9.086, 10.158, 3.384], [0.899, 8.212, 9.526], [6.043, 8.603, 1.797]]}}, "run_times": ["melt and quench on the learned potential PET-MAD-S 1.6 (with VASP's single points, to correct its pressure), 6 runs (100 atoms): 3,091 to 5,329 s each on 4 vCPUs (AMD EPYC, Intel Xeon).", "r²SCAN+rVV10 relaxation in VASP, 6 runs (100 atoms): 282 to 1,066 s each on 16 vCPUs (AMD EPYC, Intel Xeon).", "r²SCAN response to a field in VASP, 4 runs (100 atoms): 1,455 to 1,834 s each on 16 vCPUs (AMD EPYC).", "r²SCAN+rVV10 force constants in VASP, 4 runs (100 atoms): 581 to 779 s each on 16 vCPUs (AMD EPYC).", "r²SCAN+rVV10 elastic constants in VASP, 6 runs (100 atoms): 718 to 1,383 s each on 16 vCPUs (AMD EPYC, Intel Xeon).", "HSE06 levels in VASP, 4 runs (100 atoms): 159 to 311 s each on 16 vCPUs (AMD EPYC).", "r²SCAN+U levels in VASP, 4 runs (100 atoms): 116 to 191 s each on 4 vCPUs (AMD EPYC, Intel Xeon).", "r²SCAN+U optical spectrum in VASP, 4 runs (100 atoms): 372 to 498 s each on 16 vCPUs (AMD EPYC, Intel Xeon)."]}